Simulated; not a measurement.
{"formula": "Fe5Co2", "space_group": "P-1", "property": "plasma frequency and Fermi velocity", "method": {"name": "r²SCAN", "program": "Our DFT code and BoltzTraP2 26.3.1", "known_error": "In our tests on 28 metals, its plasma frequencies missed the measured ones by 13% in the median and were mostly too high, most of all in the magnets Fe and FeSn, at 1.7 and 2.6 times the measured."}, "notes": ["BoltzTraP2 interpolated the bands from 11687 irreducible k-points. The sums over the Fermi surface are at 300 K, without spin–orbit coupling. The plasma frequency is Drude's, unscreened. All electrons are taken to have one mean free path λ, which isn't calculated. Correlations that make electrons heavier are left out.", "These are the figures of the magnetic order that is given, and can change much with that order.", "The remaining notes are on the crystal's structure and ground state.", "r²SCAN puts the magnetic metals Cr, Fe and Co too low in energy beside many of their compounds, so one that has been made can seem unstable, most of all where that element is among its competing phases.", "r²SCAN can give a metal moments that are too large, or that the real one lacks, and can choose the wrong order."], "values": {"plasma_frequency_eV": 6.16, "rms_fermi_velocity_1e5_m_per_s": 6.78, "resistivity_times_mean_free_path_1e-16_ohm_m2": 10.5, "lowest_plasma_frequency_eV": 5.93, "highest_plasma_frequency_eV": 6.48, "resistivity_times_mean_free_path_along_best_axis_1e-16_ohm_m2": 9.27, "resistivity_times_mean_free_path_along_worst_axis_1e-16_ohm_m2": 11.6, "spin_polarisation_of_current_percent": 69}, "structure": {"cell": {"a": 2.467, "b": 6.182, "c": 6.176, "alpha": 118.27, "beta": 97.43, "gamma": 97.76}, "sites": [["Fe", "1a", 0, 0, 0], ["Fe", "2i", 0.1543, 0.5718, 0.8584], ["Fe", "2i", 0.4293, 0.7169, 0.5708], ["Co", "2i", 0.286, 0.143, 0.7143]], "relaxed_in": "r²SCAN", "starting_structure": "a calculated one from the Alexandria database"}, "ground_state": {"method": "r²SCAN", "program": "our DFT code", "energy_above_hull_meV_per_atom": 43, "magnetic_order": "ferromagnetic"}, "repeats": [{"of": "a sum over the Fermi surface", "report": ["Fermi surface at 300 K, on the structure that our DFT code relaxed, by BoltzTraP2 on VASP's bands in r²SCAN without spin–orbit coupling.", "The plasma frequency is 6.47 eV at 3° from a, 6.05 at 9° from the normal to the ac plane and 5.93 at 11° from c, with a root mean square of 6.15. The root-mean-square velocity is 6.75 × 10⁵ m/s.", "With one mean free path for all electrons, the resistivity times that path is 9.26 × 10⁻¹⁶ Ω m² along a, 11.1 at 9° from the normal to the ac plane and 11.6 at 11° from c, with a harmonic mean of 10.5.", "The mean plasma frequency is 5.66 eV for the majority spin and 2.40 eV for the minority spin, which add in squares. In this sum the two have 0.13 and 0.23 states per eV and atom, with root-mean-square velocities of 10.4 and 3.28 × 10⁵ m/s. With one relaxation time, the current's spin polarisation is 70%, in favour of the majority spin.", "Each run chooses its own uniform k-mesh, which here has 23,373 points, so part of any difference from another run may be the mesh's."], "run_times": {"this_calculation": ["BoltzTraP2, band interpolation and Boltzmann transport, 2 runs (7 atoms, 13 bands): 17 s (562 irreducible k-points) and 26 s (1,574 irreducible k-points) on 4 vCPUs (AMD EPYC).", "BoltzTraP2, band interpolation and Boltzmann transport, 2 runs (7 atoms, 13 bands): 45 s (4,163 irreducible k-points) and 6.6 min (11,687 irreducible k-points) on 32 vCPUs."]}}], "notes_on_the_results": {"notes": ["The plasma frequency is 6.48 eV at 3° from a, 6.05 at 8° from the normal to the ac plane and 5.93 at 11° from c, with a root mean square of 6.16.", "The resistivity times λ is 9.27 × 10⁻¹⁶ Ω m² along a, 11.1 at 9° from the normal to the ac plane and 11.6 at 11° from c, with a harmonic mean of 10.5.", "The mean plasma frequency is 5.66 eV for the majority spin and 2.41 eV for the minority spin, which add in squares. In these sums the two spins have 0.13 and 0.23 states per eV and atom, with root-mean-square velocities of 10.5 and 3.31 × 10⁵ m/s. With one relaxation time, the current's spin polarisation is 69%, in favour of the majority spin.", "The remaining notes are on the crystal's structure and ground state.", "The crystal lies 43 meV per atom above another structure of this formula, one from Alexandria in space group R-3m."]}, "run_times": {"this_property": ["Our DFT code, r²SCAN single point with band energies, 42 runs (7 atoms, 1,232 k-points, spin-polarised): from 24 s (bands at 487 k-points) to 2.0 min (bands at 463 k-points) on 16 vCPUs, summing to 29 min.", "BoltzTraP2, band interpolation and Boltzmann transport, 2 runs (7 atoms, 13 bands): 19 s (562 irreducible k-points) and 31 s (1,574 irreducible k-points) on 4 vCPUs (AMD EPYC).", "BoltzTraP2, band interpolation and Boltzmann transport, 2 runs (7 atoms, 13 bands): 62 s (4,163 irreducible k-points) and 5.6 min (11,687 irreducible k-points) on 32 vCPUs (AMD EPYC).", "Together these used 11 vCPU-hours."]}}